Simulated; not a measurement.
{"formula": "PtAg4Au3", "space_group": "C2/m", "property": "relaxed structure and formation energy", "method": {"name": "r²SCAN", "program": "dft", "known_error": "On alloys and other crystals with few anions or none in our tests, it missed measured formation enthalpies by 0.05 eV per atom and volumes by 1.5% on average. Its competing phases and elements may have used any of our builds. Put on one zero, their energies agreed within 0.13 meV per atom in nine of ten, but about one magnetic run in fifty ended in another state."}, "notes": ["A learned potential took the relaxation's first steps, and DFT finished it. No distortion of lower symmetry was looked for, except any that an order of spins or orbitals brings, so the crystal may be unstable against one.", "The values with spin–orbit coupling rest on a further run, with no atom moved. All the others leave it out.", "The hull is built from a list of measured and predicted phases of these elements, in the same method. Most of those were relaxed by a learned potential and then loosely by DFT, which in a few left the potential's cell as it was.", "In our tests the cohesive energies of 22 transition metals missed by 0.4 eV per atom on average, and a compound carries its elements' errors in proportion.", "The states at the Fermi level are averaged over about 0.1 eV.", "A label such as Ag1 counts that element's sites, in the structure's order.", "The formation energy is relative to fcc Pt, fcc Ag and fcc Au.", "Our list of phases has no other structure of this formula, so none was compared."], "structure": {"cell": {"a": 19.624, "b": 2.908, "c": 4.932, "beta": 104.5}, "sites": [["Pt", "2a", 0, 0, 0], ["Ag", "4i", 0.1243, 0, 0.4623], ["Ag", "4i", 0.3771, 0, 0.0349], ["Au", "2d", 0, 0.5, 0.5], ["Au", "4i", 0.2502, 0, 0.2491]], "relaxed_in": "r²SCAN", "before_relaxation": {"source": "a calculated one from the Alexandria database", "space_group": "C2/m", "cell": {"a": 19.986, "b": 2.877, "c": 5.042, "beta": 104.46}, "sites": [["Pt", "2a", 0, 0, 0], ["Ag", "4i", 0.1243, 0, 0.4561], ["Ag", "4i", 0.3773, 0, 0.0409], ["Au", "2d", 0, 0.5, 0.5], ["Au", "4i", 0.2504, 0, 0.2494]]}}, "values": {"formation_energy_eV_per_atom": -0.05, "energy_above_hull_meV_per_atom": 29, "cohesive_energy_eV_per_atom": 3.48, "band_gap_eV": 0.0, "states_at_fermi_level_per_eV_per_atom": 0.31, "unenhanced_sommerfeld_coefficient_mJ_per_K2_per_mol_of_atoms": 0.73, "density_g_per_cm3": 14.84, "volume_Å3_per_atom": 17.03, "magnetic_order": "none", "formation_energy_with_spin_orbit_eV_per_atom": -0.046, "band_gap_with_spin_orbit_eV": 0.0, "states_at_fermi_level_with_spin_orbit_per_eV_per_atom": 0.32, "dimensions_of_bonding": 3, "is_polar": false, "nearest_neighbours_Å": {"Ag–Ag": 2.85, "Au–Au": 2.85, "Pt–Ag": 2.86, "Pt–Au": 2.86}, "neighbours": {"Pt": "6 Ag (4 at 2.86 and 2 at 2.89 Å), 4 Au at 2.86 Å and 2 Pt at 2.91 Å [cuboctahedron]", "Ag1": "6 Ag (2 at 2.85, 2 at 2.88 and 2 at 2.91 Å), 5 Au (2 at 2.89, 2 at 2.91 and 1 at 2.92 Å) and 1 Pt at 2.89 Å [anticuboctahedron]", "Ag2": "6 Ag (2 at 2.85, 2 at 2.88 and 2 at 2.91 Å), 2 Pt at 2.86 Å and 4 Au (1 at 2.88, 2 at 2.93 and 1 at 2.94 Å) [anticuboctahedron]", "Au1": "4 Pt at 2.86 Å, 6 Ag (2 at 2.88 and 4 at 2.89 Å) and 2 Au at 2.91 Å [cuboctahedron]", "Au2": "6 Au (2 at 2.85, 2 at 2.87 and 2 at 2.91 Å) and 6 Ag at 2.91 to 2.94 Å [cuboctahedron]"}, "lowest_mixture_of_other_formulas": [{"formula": "AgAu", "space_group": "P4/mmm", "share_of_atoms": 0.75, "formation_energy_eV_per_atom": -0.079, "structure_is_by_analogy": true}, {"formula": "PtAg", "space_group": "R-3m", "share_of_atoms": 0.25, "formation_energy_eV_per_atom": -0.082, "structure_is_from": "the Materials Project"}], "energy_above_that_mixture_meV_per_atom": 29}, "notes_on_the_results": {"notes": ["No lower state came from starting with parallel or opposed spins."]}, "run_times": {"relaxation_and_ground_state": ["The learned potential PET-MAD, first guess at the structure, which DFT may not use (8 atoms): 13 s on 4 vCPUs (AMD EPYC).", "r²SCAN single point, 7 runs (8 atoms): from 13 s (240 k-points, light settings) to 28 s (240 k-points, spin-polarised, light settings) on 4 vCPUs (AMD EPYC), summing to 2.2 min.", "r²SCAN single point, 5 runs: from 14 s (8 atoms, 640 k-points) to 22 s (16 atoms, 144 k-points, spin-polarised, light settings) on 16 vCPUs (AMD EPYC), summing to 87 s.", "r²SCAN relaxation, 2 runs (8 atoms): 14 s (320 k-points, 6 steps) and 23 s (640 k-points, 5 steps) on 16 vCPUs (AMD EPYC).", "r²SCAN single point with band energies (8 atoms, 405 k-points, bands at 414 k-points): 14 s on 16 vCPUs (AMD EPYC).", "r²SCAN single point with density of states (8 atoms, 120 k-points, 960-point k-mesh for the density of states): 11 s on 16 vCPUs (AMD EPYC).", "r²SCAN+SOC single point with density of states (8 atoms, 120 k-points, 960-point k-mesh for the density of states): 36 s on 16 vCPUs (AMD EPYC).", "Together these used 59 vCPU-minutes."]}}